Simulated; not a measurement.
{"formula": "MgZnSn2As4", "space_group": "I-4", "property": "point defect", "of": {"defect": "Mg on Zn's site"}, "method": {"name": "r²SCAN+rVV10 supercell at one k-point, searched from several starting structures in PBEsol, corrected for its size, and set against HSE06's band edges", "program": "VASP 6.6.1, with our DFT code for the band edges and the permittivity, and pydefect 0.10.1 for the correction", "known_error": "This sort of defect wasn't checked systematically, but donors' levels deeper than 0.1 eV were 0.4 eV from measured ones on average, and anion vacancies' 0.6 eV; formation energies were 0.5 eV off for Schottky and Frenkel pairs, nearly all in halides, and a like calculation of neutral oxygen vacancies was 0.8 eV off."}, "notes": ["Charges from +2 to −2 were calculated, in a supercell of 48 atoms whose images lie 11.1 Å apart. There, at one mean-value k-point, away from Γ, VASP relaxed twelve defect structures with PBEsol, and then, with r²SCAN+rVV10, the best at each charge that the defect held. A relaxation stops, often at its first step in the second functional, once it is predicted to gain under 4 meV more in the first or 8 meV in the second, and that gain is counted. One that runs out of steps may have up to 50 meV left. The size correction (after Kumagai and Oba) uses a static permittivity of 13.6 to 14.1 by axis.", "An electron that might trap itself beside it wasn't sought. Only the nearest neighbours are listed, so longer bonds may be left out."], "caution": "The crystal's structure or ground state is in some doubt; see the notes after the results.", "structure": {"cell": {"a": 5.942, "c": 11.848}, "sites": [["Mg", "2a", 0, 0, 0], ["Zn", "2c", 0, 0.5, 0.25], ["Sn", "2b", 0, 0, 0.5], ["Sn", "2d", 0, 0.5, 0.75], ["As", "8g", 0.2376, 0.2593, 0.1288]], "relaxed_in": "r²SCAN+rVV10", "starting_structure": "a calculated one from the Open Quantum Materials Database"}, "values": {"host_band_gap_eV": 0.97, "stable_charges": [0], "transition_levels": [], "formation_energy_with_fermi_level_at_valence_band_top_eV": {"0": -0.05}, "formation_energy_with_fermi_level_in_mid_gap_eV": -0.05, "growth_for_these_energies": {"favours_the_defect": "most", "chemical_potentials_from_elements_at_0_K_eV": {"Mg": -1.15, "Zn": -0.54}, "in_equilibrium_with": ["the phases into which the crystal would decompose, in its place", "solid MgSnAs₂ from the Materials Project"]}}, "ground_state": {"method": "r²SCAN+rVV10", "program": "our DFT code", "energy_above_hull_meV_per_atom": 8, "magnetic_order": "none"}, "notes_on_the_results": {"notes": ["Aligned by the mean electrostatic potential, HSE06's valence-band top lies 0.18 eV below r²SCAN+rVV10's, and its conduction-band bottom 0.17 eV above r²SCAN+rVV10's, whose gap is 0.62 eV with the supercell's settings. These values leave out spin–orbit coupling, which narrows the ground state's gap by 0.08 eV. Unless it is said below, a deep level stays put while those edges move, so its depth changes by that edge's shift.", "The defect is neutral at every Fermi level, with no level in the gap.", "At a charge of 0, it has 4 As at 2.59 Å, where Zn had 4 As at 2.47 Å.", "These energies put the crystal 8 meV per atom above its competing phases of other formulas, which is within the functional's error, so it is taken as level with them, which narrows the chemical potentials' range or fixes them.", "When neutral it costs about nothing, so it mixes freely with the host.", "The remaining notes are on the crystal's structure and ground state.", "At its size, the gap in r²SCAN+rVV10 is typically 20 to 40% too narrow, by our tests, and can be under half the real one."]}, "run_times": {"this_property": ["Our DFT code, r²SCAN single point, 2 runs (8 atoms): 8 s (4×4×4 k-mesh) and 13 s (200 k-points) on 4 vCPUs.", "Our DFT code, r²SCAN single point with band energies, 3 runs (8 atoms): from 9 s (5×5×5 k-mesh, bands at 4 k-points) to 29 s (128 k-points, bands at 97 k-points) on 4 vCPUs (AMD EPYC), summing to 49 s.", "Our DFT code, HSE06 single point with band energies (8 atoms, 75 k-points, bands at 1 k-point): 51 s on 16 vCPUs (AMD EPYC).", "Our DFT code, r²SCAN DFPT Γ-point phonons, permittivity and Born charges with their ground state (8 atoms, 200 k-points, further k-points of its own for the field's response): 2.3 min on 16 vCPUs (AMD EPYC).", "pydefect, finite-size charge corrections, 11 runs: 2 s each on 4 vCPUs (AMD EPYC), summing to 22 s.", "Its runs, timed or not, include those on the perfect crystal, and any on an element, but not those behind its hull of competing phases."]}}